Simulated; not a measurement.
{"formula": "SrCN2", "space_group": "R-3m", "property": "the band gap in LAK, TASK, mTASK or HLE17, semilocal stand-ins for a hybrid", "method": {"name": "a meta-GGA made for gaps, starting from the crystal as relaxed in r²SCAN", "program": "VASP 6.6.1", "settings": {"functional": "mTASK"}, "run_in": "mTASK", "in_general": "Each meta-GGA is self-consistent on the ground state's structure and magnetic order, without spin–orbit coupling. Against measured gaps, our mean signed errors for s–p semiconductors and for insulators over 4.5 eV were: TASK +0.1 and −0.5 eV, mTASK +0.4 and +0.5, LAK −0.2 and −2.4, HLE17 −0.3 and −1.7, and r²SCAN −0.6 and −2.5. All were low for oxides with empty d shells, and TASK averaged −0.7 in oxides and fluorides. VASP gives the levels, and our own scripts find the band edges. Any check in GPAW calls Libxc through a wrapper of our own for LAK and HLE17, and makes some of its PAW files afresh."}, "values": {"band_gap_in_mTASK_in_eV": 6.3, "excess_of_the_least_direct_gap_over_the_band_gap_in_mTASK_in_eV": 0}, "structure": {"cell": {"a": 3.973, "c": 15.095}, "sites": [["Sr", "3a", 0, 0, 0], ["C", "3b", 0, 0, 0.5], ["N", "6c", 0, 0, 0.4185]], "relaxed_in": "r²SCAN", "starting_structure": "a measured one from the Crystallography Open Database"}, "notes_on_the_results": {"notes": ["Band gap in mTASK, by VASP, on the structure that r²SCAN gave: 6.30 eV, direct, at the zone-boundary point k = (0, 0, 1.5). Here k is in the reciprocal axes of the conventional cell.", "Band gap in r²SCAN itself, by our DFT code in the ground state: 3.55 eV, indirect, from the zone-boundary point k = (0, 0, 1.5) to Γ."]}, "run_times": {"this_calculation": ["VASP, mTASK ground state and band-edge search (4 atoms, 196 k-points): 54 s on 16 vCPUs (Intel Xeon)."]}}